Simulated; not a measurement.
{"material": "amorphous B₇₀H₃₀ at 2.133 g/cm³", "nominal_atomic_percent": {"B": 70.0, "H": 30.0}, "how_its_cells_were_made": "Learned potentials (NEPs) cooled 6 melts of about 127 atoms (starting temperature 1900 to 2300 K) at 4.2 to 5.1 K/ps, at the stated density. Of several coolings of each, the amorphous one of lowest energy was annealed by the learned potential PET-MAD. The amorphous ones were 6 from NEP89. VASP, in r²SCAN+rVV10 without spin, then relaxed each glass's atoms at 0 K. Springs hindered gas molecules from forming while it was hot. The density is an input. So fast a quench leaves far more dangling bonds than a real film has, and the composition may really crystallise or unmix.", "caution": "Some of these results are doubtful; see the notes after them.", "remarks": ["Some of these results are doubtful; see the notes after them."], "cell": "Number 3 of 3. One cell's values scatter about the glass's.", "atoms_in_the_cell": {"B": 88, "H": 38}, "structure": {"method": "A learned potential's quench, last relaxed in r²SCAN+rVV10 by our DFT code.", "cubic_cell_side_angstrom": 9.167, "positions_angstrom": {"B": [[7.02, 3.36, 8.54], [3.45, 8.07, 4.04], [6.36, 3.77, 0.96], [0.23, 2.29, 3.75], [8.05, 0.93, 7.22], [5.67, 7.51, 2.13], [0.14, 2.18, 6.93], [1.13, 0.83, 3.82], [3.63, 4.58, 7.68], [4.88, 4.79, 1.09], [8.35, 2.39, 8.33], [6.33, 1.09, 6.92], [4.68, 3.1, 0.99], [4.27, 1.54, 5.1], [5.53, 6.03, 9.11], [0.77, 6.28, 8.41], [7.24, 0.68, 2.37], [1.1, 9.16, 5.35], [6.93, 1.47, 8.4], [1.66, 1.61, 7.53], [7.66, 5.57, 4.77], [5.9, 2.31, 0.21], [0.21, 5.23, 3.74], [8.76, 4.59, 2.17], [8.96, 3.03, 5.53], [8.27, 7.56, 1.21], [7.72, 5.52, 3.04], [5.53, 0.52, 5.55], [4.3, 2.62, 8.53], [6.89, 6.98, 5.44], [1.73, 0.12, 8.45], [3.88, 5.63, 9.15], [0.61, 8.04, 8.42], [6.93, 5.18, 9.16], [6.6, 8.45, 3.2], [8.2, 8.4, 2.74], [6.7, 8.65, 4.79], [0.79, 2.79, 8.43], [6.48, 3.02, 3.75], [0.42, 8.29, 3.66], [0.07, 1.96, 0.68], [7.38, 8.38, 9.15], [6.71, 6.96, 0.82], [1.41, 9.06, 2.3], [5.82, 2.54, 7.66], [7.68, 2.12, 3.02], [0.93, 3.71, 2.86], [6.31, 5.65, 7.59], [6.64, 0.62, 0.72], [5.12, 9.1, 7.06], [2.91, 8.14, 2.27], [0.81, 0.45, 0.86], [2.53, 8.19, 5.62], [3.52, 4.01, 0.21], [0.59, 6.99, 0.71], [7.25, 6.98, 2.47], [8.59, 5.78, 0.43], [2.75, 6.64, 3.13], [6.4, 3.92, 6.86], [4.58, 6.14, 7.7], [2.77, 0.39, 3.14], [7.74, 2.26, 4.7], [8.28, 0.17, 1.16], [2.52, 6.69, 4.81], [5.65, 0.08, 2.02], [3.2, 1.86, 3.88], [0.51, 0.44, 6.87], [5.66, 8.33, 0.54], [7.4, 3.95, 5.49], [6.48, 4.69, 3.98], [9.12, 7.06, 7.17], [1.44, 7.35, 2.31], [7.22, 0.98, 5.52], [2.74, 0.5, 4.82], [7.43, 7.0, 7.05], [5.0, 4.92, 6.6], [4.64, 3.32, 6.9], [0.98, 3.85, 4.54], [9.04, 4.72, 5.41], [8.28, 8.42, 7.68], [1.13, 6.57, 3.77], [7.23, 3.77, 2.36], [8.27, 5.67, 7.87], [1.05, 7.5, 5.16], [1.71, 1.63, 0.14], [5.74, 7.98, 5.99], [8.89, 2.85, 2.06], [4.77, 2.83, 4.0]], "H": [[2.92, 8.11, 6.71], [4.69, 8.37, 9.08], [7.86, 9.06, 5.15], [5.7, 8.03, 7.34], [2.57, 1.85, 6.85], [2.8, 8.77, 8.53], [2.92, 5.79, 5.45], [4.25, 2.56, 1.93], [8.55, 4.63, 7.45], [3.49, 8.19, 1.26], [5.61, 2.29, 3.15], [4.0, 2.63, 5.99], [4.81, 5.12, 2.21], [0.29, 6.86, 5.96], [2.45, 3.91, 0.66], [4.71, 0.7, 2.26], [5.48, 5.3, 3.91], [3.72, 1.63, 8.42], [1.98, 3.77, 2.34], [2.62, 1.87, 0.82], [9.14, 4.71, 0.93], [3.26, 5.67, 2.71], [2.59, 4.58, 7.12], [3.1, 6.4, 0.4], [5.49, 6.81, 5.53], [1.53, 6.45, 1.33], [4.22, 3.83, 3.73], [4.04, 7.06, 7.24], [0.99, 3.94, 8.55], [4.6, 8.07, 4.17], [1.67, 5.58, 8.17], [3.33, 1.42, 2.64], [4.1, 0.09, 7.56], [2.07, 3.92, 4.99], [4.75, 5.22, 5.5], [0.57, 5.21, 6.2], [4.77, 6.85, 2.42], [2.5, 2.75, 3.78]]}}, "density": {"method": "It's an input.", "g_per_cm3": 2.13}, "pressure": {"method": "The static pressure at that density, in r²SCAN+rVV10 by our DFT code.", "known_error": "It was within 1.5 GPa of VASP's in 19 films. It depends on the quench, and isn't a prediction of a deposited film's stress.", "caution": "Some of these results are doubtful; see the notes after them.", "gpa": 19.3, "notes_on_the_results": {"caution": ["At this density the quenched network is strongly compressed, so the values below aren't those of a film that is free of stress."]}}, "thermal_conductivity": {"method": "Calculated by the harmonic theory of Allen and Feldman, in r²SCAN+rVV10 without spin, by our plane-wave PAW DFT code. That relaxed the cell's atoms again at its volume, to 0.003 eV/Å, and found its force constants by perturbation theory, at 500 eV and the k-point (¼, ¼, ¼). They were interpolated to 4×4×4 wavevectors. The long-ranged forces of the Born charges are left out in this cell, and the levels there are smeared by 0.05 eV. A mode's diffusivity sums its couplings to the others by the heat flux, and we gave that sum's delta function a Gaussian's standard deviation of 2.1 meV, which is four spacings of the lower half of the modes. The modes have Bose–Einstein statistics, and the structure is frozen at every temperature. Anharmonicity, the long free paths of sound waves, any electrons' heat and a film's interfaces are left out.", "known_error": "It failed its check, and can read far too low. For 17 films of silicon nitride, silicon and carbon at room temperature, it gave a median 0.7 of the measured value, and 0.4 to 1.0 for eight in ten. It told them apart no better than one constant does. Hydrogenated silicon came out at a third of the measured value, and a bulk diamond-like carbon at under a tenth. Three carbon films read 0.8 to 1.5 at room temperature, and 0.4 to 0.9 at 100 K.", "cautions": ["Some of these results are doubtful; see the notes after them."], "at_300_k_w_per_m_k": 1.1, "along_x_y_and_z_at_300_k_w_per_m_k": [0.898, 1.21, 1.18], "by_temperature_w_per_m_k": {"100 K": 0.373, "150 K": 0.592, "200 K": 0.787, "250 K": 0.956, "300 K": 1.1, "400 K": 1.3, "500 K": 1.43, "600 K": 1.52}, "notes_on_the_results": {"cautions": ["In this cell, halving or doubling the Gaussian changes the value at 300 K by 10%.", "In this cell, halving or doubling the Gaussian changes the value at 100 K by 28%.", "Its response to a field was very uneven, or off by over 10% by the program's estimate, so it was run again without the field."]}}, "notes_on_the_results": {"caution": ["Some or all of this glass's cells have partly unmixed, into domains about as wide as a cell. So the values can depend on the cell's size, and needn't be a uniform glass's."], "remarks": ["At this density 3 of the 6 melts ended with a large hole, or with no network that runs through the cell in all three directions, and are left out."]}, "run_times": ["r²SCAN+rVV10 relaxation, perturbation theory with a field and Allen–Feldman sums in our DFT code (126 atoms): 538 s on 16 vCPUs (Intel Xeon).", "r²SCAN+rVV10 relaxation, perturbation theory and Allen–Feldman sums in our DFT code (126 atoms): 338 s on 16 vCPUs (AMD EPYC)."]}